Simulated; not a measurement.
{"formula": "Cu12As4S13", "space_group": "I-43m", "property": "magnetic moments under pressure", "method": {"name": "r²SCAN, from cells of slightly less and more volume with the shape and atoms relaxed, at 0 K", "program": "dft", "known_error": "In our tests of r²SCAN on three strongly magnetic metals, the net moment's fall with pressure was within 12% of the measured one in two of them, but three times too small in YFe₂, and in 29 crystals whose d ln m/d ln V was 1 or more, another meta-GGA found no magnetic order in half, and typically differed by a factor of two in the rest."}, "caution": "Some of these results are doubtful; see the notes after them.", "values": {"log_moment_slope_with_log_volume": 1.45, "hydrostatic_bulk_modulus_GPa": 71.5}, "structure": {"cell": {"a": 10.147}, "sites": [["Cu", "12d", 0.25, 0.5, 0], ["Cu", "12e", 0.2218, 0, 0], ["As", "8c", 0.2366, 0.2366, 0.2366], ["S", "2a", 0, 0, 0], ["S", "24g", 0.1199, 0.1199, 0.6399]], "relaxed_in": "r²SCAN", "starting_structure": "a calculated one from the Materials Project"}, "ground_state": {"method": "r²SCAN", "program": "dft", "energy_above_hull_meV_per_atom": 15, "magnetic_order": "ferromagnetic", "kind_of_order_is_decided_in_this_method": false}, "notes_on_the_results": {"notes": ["With 2% less and more volume (steps of 0.02 in ln V), and the shape and atoms relaxed, in the same magnetic order, the pressure changes by +1.50 and −1.36 GPa, which is a bulk modulus of 71.5 GPa.", "The integral of the spin density's size, which is 0.06 μB per atom, changes by −3.20% when squeezed and by +2.58% when stretched, so d ln m/d ln V is 1.45. The net moment changes by −0.052 and +0.041 μB per formula unit.", "Its elastic constants didn't settle whether the structure is mechanically stable, and these results are for it with its symmetry kept.", "The remaining notes are on the crystal's structure and ground state.", "The magnetic order is undecided, since the lowest states are too close to rank with confidence. DFT often gives a metal weak moments that the real one lacks, so this one's may not be real.", "The ground state's Fermi level lies about 0.3 eV below a gap of about 1.3 eV, with 2 holes between them for every 29 atoms."]}, "run_times": {"this_property": ["r²SCAN relaxation in a fixed cell, 3 runs (29 atoms, 6×6×6 k-mesh, spin-polarised): from 89 s (3 steps) to 2.6 min (4 steps) on 16 vCPUs (AMD EPYC), summing to 6.1 min."]}}